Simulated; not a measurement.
{"formula": "La2MgAl2", "space_group": "P4/mbm", "property": "relaxed structure and formation energy", "method": {"name": "r²SCAN", "program": "dft", "known_error": "On alloys and other crystals with few anions or none in our tests, it missed measured formation enthalpies by 0.05 eV per atom and volumes by 1.5% on average. Its competing phases and elements may have used any of our builds. Put on one zero, their energies agreed within 0.13 meV per atom in nine of ten, but about one magnetic run in fifty ended in another state."}, "notes": ["A learned potential took the relaxation's first steps, and DFT finished it. No distortion of lower symmetry was looked for, except any that an order of spins or orbitals brings, so the crystal may be unstable against one.", "The hull is built from a list of measured and predicted phases of these elements, in the same method. Most of those were relaxed by a learned potential and then loosely by DFT, which in a few left the potential's cell as it was.", "The states at the Fermi level are averaged over about 0.1 eV.", "The formation energy is relative to double hcp La, hcp Mg and fcc Al.", "Our list of phases has no other structure of this formula, so none was compared."], "caution": "Some of these results are doubtful; see the notes after them.", "values": {"formation_energy_eV_per_atom": -0.32, "energy_above_hull_meV_per_atom": 77, "cohesive_energy_eV_per_atom": 3.67, "band_gap_eV": 0.0, "states_at_fermi_level_per_eV_per_atom": 0.95, "unenhanced_sommerfeld_coefficient_mJ_per_K2_per_mol_of_atoms": 2.24, "density_g_per_cm3": 4.17, "volume_Å3_per_atom": 28.35, "magnetic_order": "ferromagnetic", "kind_of_order_is_decided_in_this_method": true, "net_moment_μB_per_formula_unit": 0.92, "dimensions_of_bonding": 3, "is_polar": false, "nearest_neighbours_Å": {"Al–Al": 2.74, "Mg–Al": 3.03, "La–Al": 3.29}, "neighbours": {"La": "6 Al (2 at 3.29 and 4 at 3.32 Å), 5 La (1 at 3.64 and 4 at 4.04 Å) and 4 Mg at 3.74 Å", "Mg": "4 Al at 3.03 Å and 8 La at 3.74 Å [cuboctahedron]", "Al": "1 Al at 2.74 Å, 2 Mg at 3.03 Å and 6 La (2 at 3.29 and 4 at 3.32 Å)"}, "lowest_mixture_of_other_formulas": [{"formula": "LaAl", "space_group": "Cmcm", "share_of_atoms": 0.533, "formation_energy_eV_per_atom": -0.466, "structure_is_from": "the Materials Project"}, {"formula": "LaMg3", "space_group": "Fm-3m", "share_of_atoms": 0.267, "formation_energy_eV_per_atom": -0.152, "structure_is_from": "the Materials Project"}, {"formula": "LaAl2", "space_group": "Fd-3m", "share_of_atoms": 0.2, "formation_energy_eV_per_atom": -0.541, "structure_is_from": "the Materials Project"}], "energy_above_that_mixture_meV_per_atom": 77}, "structure": {"cell": {"a": 7.671, "c": 4.818}, "sites": [["La", "4g", 0.1679, 0.6679, 0], ["Mg", "2b", 0, 0, 0.5], ["Al", "4h", 0.3738, 0.8738, 0.5]], "relaxed_in": "r²SCAN", "before_relaxation": {"source": "a calculated one from the Alexandria database", "space_group": "P4/mbm", "cell": {"a": 7.629, "c": 4.807}, "sites": [["La", "4g", 0.1705, 0.6705, 0], ["Mg", "2b", 0, 0, 0.5], ["Al", "4h", 0.3736, 0.8736, 0.5]]}}, "notes_on_the_results": {"notes": ["DFT often gives a metal weak moments that the real one lacks, so this one's may not be real."]}, "run_times": {"relaxation_and_ground_state": ["The learned potential PET-MAD, first guess at the structure, which DFT may not use (10 atoms): 14 s on 4 vCPUs (AMD EPYC).", "r²SCAN single point, 6 runs (10 atoms): from 6 s (128 k-points, light settings) to 2.9 min (128 k-points, spin-polarised, light settings) on 4 vCPUs (Intel Xeon), summing to 4.3 min.", "r²SCAN single point, 4 runs (spin-polarised): from 11 s to 16 s (both of those: 20 atoms, 64 k-points, light settings) on 16 vCPUs (Intel Xeon), summing to 51 s.", "r²SCAN relaxation, 2 runs (10 atoms, 128 k-points): 8 s (4 steps) and 17 s (spin-polarised, 5 steps) on 16 vCPUs (Intel Xeon).", "r²SCAN single point with band energies (10 atoms, 300 k-points, bands at 90 k-points, spin-polarised): 23 s on 16 vCPUs (Intel Xeon).", "Together these used 45 vCPU-minutes."]}}